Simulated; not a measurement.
{"material": "amorphous SiO₂/largely crystalline HfO₂ with an oxide layer of 75% Sr and 25% Ba", "family": "dipole layers between amorphous silica and largely crystalline hafnia", "design": {"dopant": "Ba", "codopant": "Sr", "share": 75}, "added_cations_1e14_per_cm2": {"Ba": 1.81, "Sr": 5.44}, "method": "Learned potentials made this structure. NEP89 quenched the two films, and PET-MAD relaxed them, and then, with every mass set to 25 u, melted the middle of the stack at 5000 K, held it at 3200 K for 4.5 ps, cooled it to 1400 K in 9 ps and then to 100 K, and relaxed it. r²SCAN at 500 eV (PAW, Γ point, dipole correction) then relaxed it for up to 12 steps, towards 0.12 eV/Å. Atoms tagged 0 stayed where the potentials put them, and those tagged 2 moved as one body. The undoped stacks' and crystalline oxides' values were calculated beforehand in the DFT code, with the same PAW files. A threshold shift is the vacuum step of a blank, which is the same stack with a layer of HfO₂, less this stack's.", "check_against_measurements": "This method missed its check: for six elements, differences between mean shifts were 0.32 V off, where 0.25 was allowed and predicting no change gives 0.44. That supports a large change's direction, and not its size. The other quantities are unchecked. No measured shift was compared for Ba. Measured with Sr alone, in other stacks: the most negative of five caps of unknown dose (Kirsch et al., Applied Physics Letters, 2008), whose shifts were 0.25 to 0.6 V in size (Sivasubramani et al., VLSI Symposium 2007).", "limits": "There is no silicon channel, gate metal or fixed charge, and the layer was put at the interface by hand. The potentials have no explicit long-range electrostatics. PET-MAD's energies favour large dipoles more than r²SCAN's do, so it probably exaggerates differences between layers. The slab's free faces can set its gap. The melt's height is fixed by an assumed volume for each oxide, which the added thickness mostly repeats.", "note": "This is one small glass. Its step scatters from glass to glass by 0.6 to 1.2 V, depending on the layer, so only the mean of many is a prediction. A state's shares are as the DFT code divides it among the atoms, and another division would give other shares.", "zero_of_the_shifts": "The blank only adds HfO₂ to HfO₂, which should shift nothing, yet its vacuum step lies 0.26 ± 0.05 V from that of the stack with no layer, for an unknown cause. So the zero of these shifts is unsure by about that much, and those from the blank were mostly more negative than the measured ones.", "threshold_shift_of_all_cells_V": {"mean": -1.08, "standard_error": 0.088, "cells": 127, "mean_from_the_stack_with_no_layer": -0.823}, "r2SCAN": {"vacuum_step_hafnia_less_silica_eV": 0.18, "slab_gap_eV": 3.797, "highest_filled_state_shares": {"O": 0.94, "Si": 0.01, "Hf": 0.02, "Sr": 0.03, "Ba": 0.0}, "lowest_empty_state_shares": {"O": 0.65, "Si": 0.14, "Hf": 0.03, "Sr": 0.1, "Ba": 0.08}, "threshold_shift_V": -1.724, "largest_force_left_eV_per_angstrom": 0.186, "dopants": {"Ba": {"effective_coordination_number": 4.49, "oxygen_bond_angstrom": 2.661, "share_of_its_oxygens_on_Si": 0.67, "share_of_its_oxygens_on_Hf": 0.44}, "Sr": {"effective_coordination_number": 5.13, "oxygen_bond_angstrom": 2.479, "share_of_its_oxygens_on_Si": 0.6, "share_of_its_oxygens_on_Hf": 0.48}}, "Si_O_Si_bridges": 42, "oxygens_on_one_Si": 12, "O_O_bonds": 0}, "structure_from_the_learned_potentials": {"cell_angstrom": [10.5, 10.5, 29.0], "elements": "O Si Si Si O O O Si O O O O O O O Si O O Si Si O O Si O O Si O O Si O Si O Si O Si O O O Si O O O O O Si Si O O O Si O O O O Si O O Si O O O O O Si O Si O Si Si Si O O O O O Hf O Hf O O Hf Hf Hf Hf Hf O O O Hf O O O O Hf O Hf O O O O O O O O O O O O O Hf O Hf Hf O Hf Hf O O O O Hf Hf O O O Hf O O Hf O Hf Hf Hf O O O Hf O O O O Hf O O Sr Ba O O O Sr O Sr Ba O O Sr Sr O O Sr", "tags": "1110101001101010110001001000111010000111111011110110101010000101001110101111211111112121212222212212122212221221222111112111222111222211221221211111111111111111", "positions_angstrom": [[7.561, 9.236, 12.253], [5.538, 8.977, 9.858], [2.703, 8.147, 10.457], [6.634, 8.382, 7.333], [2.822, 10.36, 14.139], [3.826, 2.789, 8.648], [6.167, 7.758, 10.792], [9.465, 2.589, 8.101], [0.504, 2.255, 7.637], [6.672, 1.258, 12.292], [1.167, 8.352, 9.959], [0.215, 10.23, 7.595], [3.993, 8.573, 9.508], [9.564, 5.928, 5.914], [5.453, 10.449, 10.466], [0.152, 10.073, 5.959], [9.442, 2.45, 9.715], [4.804, 4.447, 10.577], [8.408, 1.641, 5.664], [4.251, 2.934, 7.108], [5.741, 6.997, 7.335], [5.963, 4.89, 13.617], [5.97, 5.375, 7.256], [7.142, 5.053, 6.192], [7.34, 4.631, 11.291], [5.689, 0.572, 5.926], [8.088, 7.968, 6.79], [10.138, 7.206, 8.224], [10.314, 1.561, 10.796], [2.885, 6.519, 10.571], [6.358, 4.104, 10.134], [8.391, 1.663, 7.299], [3.694, 3.3, 10.174], [6.766, 9.087, 8.775], [2.854, 0.858, 5.972], [1.548, 0.157, 5.3], [4.211, 0.313, 5.256], [1.015, 0.882, 9.843], [10.412, 7.284, 9.816], [7.604, 6.766, 12.682], [4.164, 2.078, 11.223], [8.402, 0.415, 14.058], [2.249, 3.945, 10.439], [4.683, 4.481, 6.809], [7.688, 7.847, 11.488], [2.811, 8.843, 13.579], [8.564, 4.655, 13.803], [6.415, 2.483, 10.008], [3.076, 2.492, 6.047], [0.157, 2.93, 16.569], [0.398, 5.912, 10.601], [6.43, 4.784, 8.692], [8.994, 7.713, 10.546], [9.149, 4.119, 7.705], [7.368, 5.132, 12.884], [2.651, 0.53, 7.582], [2.972, 8.824, 11.889], [9.586, 7.378, 6.691], [9.504, 0.503, 5.266], [8.792, 3.213, 5.265], [6.974, 1.133, 5.076], [1.319, 7.089, 16.557], [6.045, 9.573, 6.42], [5.695, 1.424, 11.016], [5.433, 1.809, 6.963], [8.686, 4.574, 6.211], [9.153, 0.57, 11.421], [8.002, 0.255, 12.548], [1.841, 5.369, 11.192], [1.196, 0.878, 8.216], [9.04, 2.532, 16.557], [10.424, 8.464, 5.793], [8.535, 2.809, 20.02], [1.47, 5.354, 20.087], [1.487, 2.777, 20.287], [8.483, 6.9, 18.438], [10.205, 1.399, 22.109], [3.184, 4.256, 19.779], [4.947, 8.044, 20.233], [8.472, 5.352, 20.081], [4.944, 1.573, 18.669], [10.236, 4.345, 19.825], [10.157, 9.594, 19.805], [6.674, 9.43, 19.77], [6.705, 5.178, 23.498], [6.784, 5.655, 18.327], [4.956, 9.13, 23.862], [5.009, 2.77, 20.288], [4.957, 7.762, 22.392], [5.154, 6.522, 16.443], [3.201, 3.928, 21.912], [6.705, 6.646, 22.103], [10.208, 3.927, 21.915], [10.205, 5.177, 23.501], [3.203, 1.398, 22.107], [8.306, 1.569, 18.412], [4.952, 3.881, 23.862], [1.458, 9.127, 23.864], [6.621, 8.199, 18.201], [10.204, 6.646, 22.107], [1.508, 0.068, 19.988], [1.457, 3.88, 23.874], [1.454, 1.07, 23.924], [8.455, 1.073, 23.923], [3.32, 2.859, 18.309], [8.451, 6.325, 23.921], [6.712, 3.926, 21.914], [4.956, 1.071, 23.916], [3.128, 5.621, 18.18], [4.956, 2.512, 22.391], [6.712, 9.175, 21.909], [1.612, 1.583, 18.612], [1.454, 7.762, 22.389], [1.454, 6.323, 23.922], [8.456, 7.764, 22.39], [1.43, 6.852, 18.522], [4.962, 0.094, 20.042], [6.574, 2.955, 18.175], [6.627, 0.421, 18.056], [1.477, 8.076, 20.236], [10.205, 10.424, 23.495], [3.224, 9.408, 19.779], [0.406, 3.321, 18.128], [8.341, 0.12, 19.927], [3.207, 6.647, 22.107], [6.707, 10.427, 23.494], [10.207, 9.176, 21.908], [3.254, 0.355, 18.14], [6.737, 4.259, 19.798], [8.413, 8.098, 20.214], [1.454, 2.514, 22.398], [8.457, 2.516, 22.396], [3.204, 10.423, 23.494], [8.46, 3.881, 23.873], [4.127, 7.991, 14.08], [10.168, 5.762, 18.318], [3.204, 5.176, 23.498], [6.709, 1.398, 22.104], [10.184, 8.372, 18.259], [4.957, 6.324, 23.924], [8.458, 9.13, 23.865], [4.923, 6.767, 18.438], [3.204, 9.175, 21.907], [3.23, 8.168, 18.21], [3.061, 6.108, 15.487], [2.472, 2.237, 13.615], [1.182, 1.648, 16.383], [4.939, 5.296, 19.954], [1.477, 8.098, 14.084], [10.23, 6.366, 14.916], [0.511, 3.957, 15.372], [4.597, 6.399, 12.373], [6.486, 8.596, 15.636], [8.32, 6.831, 16.362], [0.464, 2.274, 12.067], [6.93, 4.797, 16.111], [9.427, 2.53, 13.978], [10.191, 0.685, 18.36], [2.205, 5.226, 12.739], [1.477, 9.538, 16.271]]}, "structure_after_r2SCAN": {"cell_angstrom": [10.5, 10.5, 29.0], "elements": "O Si Si Si O O O Si O O O O O O O Si O O Si Si O O Si O O Si O O Si O Si O Si O Si O O O Si O O O O O Si Si O O O Si O O O O Si O O Si O O O O O Si O Si O Si Si Si O O O O O Hf O Hf O O Hf Hf Hf Hf Hf O O O Hf O O O O Hf O Hf O O O O O O O O O O O O O Hf O Hf Hf O Hf Hf O O O O Hf Hf O O O Hf O O Hf O Hf Hf Hf O O O Hf O O O O Hf O O Sr Ba O O O Sr O Sr Ba O O Sr Sr O O Sr", "tags": "1110101001101010110001001000111010000111111011110110101010000101001110101111211111112121212222212212122212221221222111112111222111222211221221211111111111111111", "positions_angstrom": [[7.774, 9.305, 12.434], [5.577, 9.021, 9.883], [2.724, 8.162, 10.345], [6.634, 8.382, 7.333], [3.435, 10.524, 13.858], [3.826, 2.789, 8.648], [6.249, 7.918, 10.91], [9.465, 2.589, 8.101], [0.504, 2.255, 7.637], [6.713, 1.269, 12.273], [1.178, 8.408, 9.9], [0.215, 10.23, 7.595], [4.063, 8.581, 9.456], [9.564, 5.928, 5.914], [5.469, 10.51, 10.416], [0.152, 10.073, 5.959], [9.494, 2.479, 9.71], [4.797, 4.469, 10.557], [8.408, 1.641, 5.664], [4.251, 2.934, 7.108], [5.741, 6.997, 7.335], [5.908, 5.072, 13.599], [5.97, 5.375, 7.256], [7.142, 5.053, 6.192], [7.299, 4.689, 11.318], [5.689, 0.572, 5.926], [8.088, 7.968, 6.79], [10.138, 7.206, 8.224], [10.397, 1.611, 10.8], [2.87, 6.528, 10.354], [6.362, 4.134, 10.15], [8.391, 1.663, 7.299], [3.694, 3.32, 10.16], [6.766, 9.087, 8.775], [2.854, 0.858, 5.972], [1.548, 0.157, 5.3], [4.211, 0.313, 5.256], [1.054, 0.887, 9.829], [10.409, 7.356, 9.806], [7.744, 6.778, 12.696], [4.209, 2.112, 11.191], [8.582, 0.703, 14.029], [2.253, 3.97, 10.406], [4.683, 4.481, 6.809], [7.782, 7.941, 11.597], [2.992, 9.025, 13.469], [8.508, 4.552, 13.824], [6.456, 2.52, 10.001], [3.076, 2.492, 6.047], [1.331, 2.995, 16.488], [0.375, 5.954, 10.52], [6.43, 4.784, 8.692], [9.028, 7.828, 10.555], [9.149, 4.119, 7.705], [7.365, 5.175, 12.924], [2.651, 0.53, 7.582], [3.019, 8.778, 11.789], [9.586, 7.378, 6.691], [9.504, 0.503, 5.266], [8.792, 3.213, 5.265], [6.974, 1.133, 5.076], [2.821, 7.312, 16.514], [6.045, 9.573, 6.42], [5.741, 1.456, 11.003], [5.433, 1.809, 6.963], [8.686, 4.574, 6.211], [9.219, 0.623, 11.384], [8.111, 0.393, 12.558], [1.83, 5.431, 11.07], [1.196, 0.878, 8.216], [10.303, 2.374, 16.496], [10.424, 8.464, 5.793], [9.994, 3.166, 20.07], [2.962, 5.698, 20.028], [2.931, 3.157, 20.206], [9.98, 7.207, 18.483], [11.694, 1.783, 22.097], [4.687, 4.61, 19.768], [6.442, 8.436, 20.213], [9.965, 5.702, 20.059], [6.408, 1.926, 18.669], [11.713, 4.66, 19.788], [11.662, 9.898, 19.803], [8.157, 9.806, 19.79], [8.194, 5.562, 23.486], [8.227, 6.029, 18.377], [6.445, 9.514, 23.85], [6.464, 3.156, 20.261], [6.445, 8.146, 22.38], [6.679, 7.038, 16.449], [4.69, 4.312, 21.9], [8.194, 7.03, 22.091], [11.697, 4.312, 21.903], [11.693, 5.561, 23.488], [4.692, 1.783, 22.094], [9.775, 1.871, 18.498], [6.441, 4.265, 23.85], [2.946, 9.511, 23.852], [8.174, 8.55, 18.246], [11.693, 7.031, 22.095], [2.99, 0.454, 19.978], [2.946, 4.264, 23.862], [2.943, 1.454, 23.912], [9.944, 1.457, 23.911], [4.774, 3.227, 18.262], [9.94, 6.709, 23.909], [8.201, 4.31, 21.902], [6.445, 1.455, 23.904], [4.676, 5.968, 18.167], [6.444, 2.896, 22.379], [8.201, 9.559, 21.896], [3.058, 1.925, 18.569], [2.943, 8.146, 22.377], [2.943, 6.707, 23.909], [9.944, 8.148, 22.378], [2.926, 7.18, 18.504], [6.43, 0.477, 20.05], [8.063, 3.31, 18.185], [8.095, 0.751, 18.098], [2.934, 8.45, 20.215], [11.694, 10.808, 23.483], [4.691, 9.793, 19.772], [1.554, 3.518, 18.028], [9.838, 0.46, 19.977], [4.696, 7.032, 22.095], [8.196, 10.811, 23.482], [11.696, 9.56, 21.896], [4.729, 0.726, 18.14], [8.204, 4.611, 19.816], [9.941, 8.45, 20.21], [2.943, 2.898, 22.386], [9.946, 2.9, 22.384], [4.693, 10.807, 23.481], [9.949, 4.266, 23.861], [4.072, 7.91, 13.969], [11.67, 6.067, 18.297], [4.693, 5.56, 23.486], [8.197, 1.782, 22.092], [11.693, 8.672, 18.226], [6.446, 6.708, 23.912], [9.947, 9.514, 23.853], [6.422, 7.176, 18.494], [4.693, 9.559, 21.895], [4.691, 8.514, 18.234], [4.689, 6.233, 15.659], [2.944, 2.409, 13.598], [2.575, 1.932, 16.342], [6.414, 5.686, 19.991], [1.547, 8.758, 14.128], [11.667, 6.533, 14.987], [1.365, 3.985, 15.217], [4.557, 6.484, 12.221], [8.203, 9.037, 15.749], [9.779, 7.075, 16.405], [0.608, 2.312, 12.032], [8.253, 5.186, 16.212], [9.87, 2.688, 14.056], [11.663, 0.925, 18.353], [2.177, 5.431, 12.614], [2.605, 9.756, 16.298]]}, "run_times": ["melt and quench of 2 cells with the learned potential PET-MAD, 64 runs (160 atoms): 2,636 to 7,212 s each on 4 vCPUs (AMD EPYC, Intel Xeon).", "r²SCAN relaxation, 127 runs (160 atoms): 93 to 1,221 s each on 16 vCPUs (AMD EPYC, Intel Xeon).", "HSE06 single point, 4 runs (160 atoms): 686 to 1,504 s each on 16 vCPUs (AMD EPYC, Intel Xeon)."]}